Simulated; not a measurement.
{"property": "capture of carriers at a defect's level", "host": "silicon", "formula": "Si", "space_group": "Fd-3m", "defect": "Cd on a site of Si", "symbol": "Cd_Si", "level": "(-1/-2)", "series": ["Capture at the levels of Cd_Si in silicon", "Capture at the (-1/-2) level of Cd_Si in silicon, alone and with a neighbouring defect", "Capture at the (-1/-2) level of defects on a site of Si in silicon", "Capture at the (-1/-2) level of Cd on a group-IV site, in several hosts"], "method": "Every value is calculated by DFT, and not measured, in our plane-wave PAW DFT code. Each is under its method's name: the screened hybrid HSE06; DD-r²SCAN, which is r²SCAN with a share of 1/ε∞ = 0.089 of unscreened exact exchange; the middle-range hybrid HISS; or plain r²SCAN, whose gap is too narrow. The cell has 216 sites, on r²SCAN's lattice, with a shifted 2×2×2 k-mesh and smooth cutoffs centred on 300 eV (HSE06 and HISS) and 390 eV (DD-r²SCAN and r²SCAN). Each charge's start came from a search of many sites, shapes and spins in r²SCAN and HSE06. HSE06 relaxed those starts. To find two states that a downhill path joins, one charge's structure is then given the other charge and relaxed. Each method relaxed both states at those spins, and followed each along the line through the minima, with closed shells kept unpolarised. Lower electronic states were searched for at both minima's structures, and not at the other points. The points take a looser SCF tolerance than the default, which moved a test's energy by under 0.2 meV. Where the carrier leaves its orbital on the defect, the difference of the two curves is extended as a straight line. Levels have Kumagai and Oba's correction (Phys. Rev. B 89, 195205), and count from that method's own band edges. Cross-sections follow Alkauskas, Yan and Van de Walle (Phys. Rev. B 90, 075202), on each method's anharmonic curves. All take HSE06's electron–phonon coupling with the bands within 26 meV of the edge, uncorrected for the cell's charge, and a point charge's Sommerfeld factor at HSE06's harmonic mean mass. That analysis is by our own code. There is no spin–orbit coupling, dispersion term, vibrational entropy or narrowing of the gap by vibrations.", "lab_check": {"result": "This kind missed most of the marks that were set before it was compared with measurements. Only its levels passed. The figures are HSE06's, mostly for Si, Ge and GaN, and no gate oxide or silicon nitride was checked.", "levels": "Passed in HSE06 and DD-r²SCAN, and missed in the other two. 55 of 57 were found, and missed by 0.13 eV on average (10% of the gap), and by up to 0.67. DD-r²SCAN's missed by 0.13, HISS's by 0.18 and r²SCAN's by 0.28. Differences within a host missed by 0.14 eV, which is 90% of their mean size, though those over 0.2 eV had the right sign in 93% of pairs. The only three in oxides (Ga₂O₃ and ZnO) were all about 0.4 eV too shallow (34 to 71% of their depth). HSE06's gaps of GaN and AlN are 8% too narrow, and the other hybrids' 5 to 16% too wide. Oxides' gaps may be further off.", "relaxation_energies": "Missed. 20 were too large by 0.17 eV on average (53% of the measured mean), as an offset and not a factor, and the other hybrids' were larger still. In GaN about 0.07 eV of that comes from how the measured ones are defined. Changes within a host were good to 28%, and those over 0.1 eV had the right sign in 96% of pairs. Ten phonon energies were 37% too low, largely as they leave out the ions beyond the cell.", "light": "Missed. All 16 energies were too low, by 0.45 eV on average (17%; DD-r²SCAN's missed by 12% and HISS's by 11%) and by up to 1.3 in ZnO, though changes over 0.2 eV within a host all had the right sign. Ten widths in GaN were within 11% on average, but their order was unreliable.", "cross_sections": "Missed badly. 30 of 44 got a value. The 16 that release under three times their relaxation energy were off by a median factor of 10, and by up to 10⁵. The other 14 were off by a median factor of about 6,000, and by up to 10¹⁰ or more, nearly all too low, as were all 7 at attractive centres.", "barriers": "Missed. The cross-sections' own had a value for only 11, which missed by 0.02 eV on average, or as much as their size. Of the 16 classical barriers on the curves, 8 were under 0.1 eV, and the rest were 0.12 to 2.3 eV. So a high barrier or a small cross-section here doesn't show that the real capture is slow."}, "known_error": "A random sample, of 69 levels of 25 defects, was repeated in HSE06 in a cell about twice as large, at one k-point. In gaps over 2 eV the levels moved by 0.3% of the gap on average, the relaxation energies by 1.5% of their mean and the barriers by 5% of theirs. In narrower gaps those were 1.3%, 7% and 27%, the last mostly in a few cases. Cross-sections typically moved under twofold, but at worst by over 10⁵ (in Ge). By the later, fuller set of those repeats, about one in nine distances between the minima, and one in seven Huang–Rhys factors, moved by 10% or more. Searching 26 crossings in all coordinates changed their barriers by about 20% of their mean, and lowered 5 by over 0.1 eV. In a small cell, VASP's HSE06 repeated 172 sums of the two relaxation energies to 0.3% of their mean in the wider gaps, and to 0.5% in the narrower. In one more it ended in another electronic state, and was 55% higher. A barrier that rests on an extended curve is rough. Searching 47 defects again, with three times the random moves, found a state that was over 0.1 eV lower at 5 of their 154 stable charges (3%), all in oxides.", "definitions": "Q is the mass-weighted distance along the straight line from the higher charge's minimum (x = 0) to the lower's (x = 1). A charge's relaxation energy is its energy at the other's structure above its own minimum. Its phonon energy is from the cell's curvature along Q about that minimum, and its Huang–Rhys factor counts the phonons in its relaxation. A barrier on the curves is the least classical energy at which the two states meet, with the carrier at its band's edge. Tunnelling or a crossing off the line can make a real activation energy far lower, and a repulsive centre's field adds to it. Marcus's is (released − λ)²/4λ, for the mean relaxation energy λ, where the two are within twofold. A capture is inverted if it releases more than the final charge's relaxation energy. Light's energies are vertical ones, between the level and that band's edge. They're given where they lie in the gap and both charges keep the carrier on the defect, and don't show that it glows. A width is at half height, for a Gaussian. It takes one vibration along the line for all those in the cell, and so is narrower than they would give wherever soft and stiff ones both take part. A cross-section is for direct capture by many phonons alone, into one final structure, and is the coefficient over √(3kT/m), with the density-of-states mass. It leaves out capture through excited or hydrogen-like states, other vibrations, Auger capture and light, so a real one can be far larger. The carrier is taken to be in its band, though many oxides trap holes by themselves. A host's atom between the sites, with an empty site beside it, has sometimes just swung aside by about 1 Å, with its bonds whole. A small v is a vacancy.", "notes_with_values_in_HSE06_unless_they_name_another_method": ["Some of these results are doubtful; see the notes after them."], "band_gap_eV": {"HSE06": 1.14, "DD-r²SCAN": 1.15, "HISS": 1.42, "r²SCAN": 0.77}, "level_above_valence_band_eV": {"HSE06": 0.81, "DD-r²SCAN": 0.81, "HISS": 1.0, "r²SCAN": 0.63}, "distance_between_the_minima_u½Å": {"HSE06": 1.48, "DD-r²SCAN": 1.43, "HISS": 1.54, "r²SCAN": 1.12}, "longest_move_of_an_atom_Å": {"HSE06": 0.08, "DD-r²SCAN": 0.08, "HISS": 0.09, "r²SCAN": 0.06}, "states": [{"charge": -1, "net_spin_μB": 1, "structure_in_HSE06": "One Cd lies on a 4-fold site of Si, with 4 Si at 2.48 to 2.62 Å.", "relaxation_energy_eV": {"HSE06": 0.12, "DD-r²SCAN": 0.11, "HISS": 0.16, "r²SCAN": 0.06}, "phonon_energy_meV": {"HSE06": 22, "DD-r²SCAN": 22, "HISS": 23, "r²SCAN": 21}, "Huang_Rhys_factor": {"HSE06": 5.7, "DD-r²SCAN": 5.1, "HISS": 6.9, "r²SCAN": 2.7}}, {"charge": -2, "net_spin_μB": 0, "structure_in_HSE06": "One Cd lies on a 4-fold site of Si, with 4 Si at 2.48 Å.", "relaxation_energy_eV": {"HSE06": 0.14, "DD-r²SCAN": 0.13, "HISS": 0.17, "r²SCAN": 0.08}, "phonon_energy_meV": {"HSE06": 24, "DD-r²SCAN": 24, "HISS": 26, "r²SCAN": 23}, "Huang_Rhys_factor": {"HSE06": 5.9, "DD-r²SCAN": 5.6, "HISS": 6.7, "r²SCAN": 3.4}}], "electron_capture": {"reaction": "Cd_Si(-1) + e⁻ → Cd_Si(-2)", "centre": "repulsive", "energy_released_eV": {"HSE06": 0.33, "DD-r²SCAN": 0.34, "HISS": 0.42, "r²SCAN": 0.15}, "barrier_on_the_curves_eV": {"HSE06": 0.06, "DD-r²SCAN": 0.07, "HISS": 0.08, "r²SCAN": 0.01}, "Marcus's_barrier_eV": {"HSE06": 0.07, "DD-r²SCAN": 0.09, "HISS": 0.1, "r²SCAN": 0.02}, "emitted_light_eV": {"HSE06": 0.19, "DD-r²SCAN": 0.2, "HISS": 0.25, "r²SCAN": 0.07}, "its_width_at_0_K_eV": {"HSE06": 0.13, "DD-r²SCAN": 0.13, "HISS": 0.15}, "absorbed_light_that_frees_the_carrier_eV": {"HSE06": 0.45, "DD-r²SCAN": 0.45, "HISS": 0.58, "r²SCAN": 0.2}, "direct_multiphonon_cross_section_at_300_K_cm²": {"HSE06": 2.2e-18, "DD-r²SCAN": 1.8e-18, "HISS": 1.2e-18}, "its_range_among_the_hybrids_in_decades": 0.3, "in_HSE06": {"coupling_eV_per_u½Å": 0.0075, "coupling_taken_at": "Cd_Si(-1)", "Sommerfeld_factor_at_300_K": 0.034, "coefficient_at_300_K_cm³_per_s": 4.6e-11, "cross_section_cm²": {"150 K": 3.3e-19, "450 K": 5e-18}, "its_activation_energy_near_300_K_eV": 0.06}}, "hole_capture": {"reaction": "Cd_Si(-2) + h⁺ → Cd_Si(-1)", "centre": "attractive", "energy_released_eV": {"HSE06": 0.81, "DD-r²SCAN": 0.81, "HISS": 1.0, "r²SCAN": 0.63}, "barrier_rests_on_an_extended_curve_in": "HSE06, DD-r²SCAN, HISS and r²SCAN", "barrier_on_the_curves_eV": {"HSE06": "1.2 to over 2.5, by where the extension begins", "DD-r²SCAN": 1.33, "HISS": 1.77, "r²SCAN": 1.58}, "Marcus's_barrier_eV": {"HSE06": 0.86, "DD-r²SCAN": 0.96, "HISS": 1.06, "r²SCAN": 1.16}, "emitted_light_eV": {"HSE06": 0.69, "DD-r²SCAN": 0.7, "HISS": 0.84, "r²SCAN": 0.57}, "its_width_at_0_K_eV": {"HISS": 0.14}, "absorbed_light_that_frees_the_carrier_eV": {"HSE06": 0.95, "DD-r²SCAN": 0.95, "HISS": 1.17, "r²SCAN": 0.7}, "doubts_on_the_cross_section": "An attractive centre often captures much faster through its hydrogen-like states.", "direct_multiphonon_cross_section_at_300_K_cm²": {"DD-r²SCAN": 9.4e-24, "HISS": "under 1e-24", "r²SCAN": "under 1e-24"}, "in_HSE06": {"coupling_eV_per_u½Å": 0.025, "coupling_taken_at": "Cd_Si(-1)", "Sommerfeld_factor_at_300_K": 14.0}}, "agreement_between_methods": {"the_level_lies": {"in the gap's upper half": "HSE06, DD-r²SCAN, HISS and r²SCAN"}, "the_lower_barrier_on_the_curves_is": {"the electron's": "DD-r²SCAN, HISS and r²SCAN"}, "the_electron's_capture_is": {"inverted": "HSE06, DD-r²SCAN, HISS and r²SCAN"}, "the_hole's_capture_is": {"inverted": "HSE06, DD-r²SCAN, HISS and r²SCAN"}, "range_of_λ_among_the_hybrids_as_percent_of_its_mean": 29}, "atoms_in_HSE06": {"orbital_that_takes_the_carrier": "By Löwdin's projections at x = 0.5 and one k-point, which can make like atoms differ, it has 40% on Si4 (mostly p), and 9% on the half of the atoms that is furthest from the defect.", "bonds_and_near_distances_that_change_most_Å_from_-1_to_-2": ["Si4–Cd1 2.620 → 2.481", "Si7–Si10 2.361 → 2.338", "Si11–Si8 2.361 → 2.338", "Si12–Si9 2.361 → 2.338", "Si5–Si3 2.344 → 2.322", "Si6–Si2 2.343 → 2.322"], "columns": "atom | place at x = 0, in Å from the defect's middle | move to x = 1, in Å | moments at x = 0 and 1, in μB", "nearest_atoms": ["Cd1 | 0.00 0.00 0.00 | 0.05 -0.05 -0.05 | 0.15 0.00", "Si1 | 1.54 1.38 1.38 | -0.06 0.01 0.01 | 0.03 0.00", "Si2 | -1.38 -1.54 1.38 | -0.01 0.06 0.01 | 0.03 0.00", "Si3 | -1.38 1.38 -1.54 | -0.01 0.01 0.06 | 0.03 0.00", "Si4 | 1.51 -1.51 -1.51 | -0.03 0.03 0.04 | 0.29 0.00", "Si5 | -2.68 2.68 -0.08 | -0.02 0.02 0.01 | 0.02 0.00", "Si6 | -2.68 -0.08 2.68 | -0.02 0.01 0.02 | 0.02 0.00", "Si7 | 2.78 -2.78 -0.02 | 0.01 -0.01 -0.06 | 0.03 0.00", "Si8 | 2.78 -0.02 -2.78 | 0.01 -0.06 -0.01 | 0.03 0.00", "Si9 | 0.02 -2.78 -2.78 | 0.06 -0.01 -0.01 | 0.03 0.00", "Si10 | 4.14 -4.14 -1.40 | 0.02 -0.02 0.00 | 0.03 0.00", "Si11 | 4.14 -1.40 -4.14 | 0.02 0.00 -0.01 | 0.03 0.00", "Si12 | 1.40 -4.14 -4.14 | 0.00 -0.01 -0.01 | 0.03 0.00"]}, "curves_in_HSE06": {"columns": "x | Q in u½Å | the cell's energy in eV above its own minimum, of Cd_Si(-1) | of Cd_Si(-2). Brackets mark a point that the curve leaves out, as one charge's electrons are changing their state there or before it, and a dash one that wasn't obtained.", "points": ["-4.96 | -7.32 | 2.574 | –", "-3.53 | -5.22 | 1.379 | (2.194)", "-2.25 | -3.32 | 0.585 | 1.263", "-1.05 | -1.55 | 0.133 | 0.552", "0.00 | 0.00 | 0.000 | 0.142", "0.25 | 0.37 | 0.008 | 0.081", "0.50 | 0.74 | 0.032 | 0.037", "0.75 | 1.11 | 0.072 | 0.009", "1.00 | 1.48 | (0.124) | 0.000", "1.97 | 2.91 | (0.281) | 0.157", "2.87 | 4.24 | – | 0.633", "3.70 | 5.46 | – | 1.438", "4.50 | 6.65 | – | 2.647"]}, "host_crystal": {"primitive_cell_Å": ["0.0000 2.7221 -2.7221", "-2.7221 -2.7221 0.0000", "0.0000 2.7221 2.7221"], "supercell_matrix": [[-3, -6, -3], [-3, 0, 3], [-3, 0, -3]], "nearest_image_Å": 16.3, "means_over_directions_in_HSE06": {"optical_permittivity": 11.22, "static_permittivity": 11.2}, "masses_of_one_band_and_valley_in_HSE06": {"electron": {"density_of_states": 0.32, "harmonic_mean": 0.26}, "hole": {"density_of_states": 0.57, "harmonic_mean": 0.22}}}, "notes_on_the_results": {"notes_with_values_in_HSE06_unless_they_name_another_method": ["In HSE06 the range of the hole's barrier includes an extension from a point at which two orbitals seem to mix, which tends to be too high.", "In HSE06, DD-r²SCAN and r²SCAN the carrier changes its orbital on the defect between the minima. The curves keep to one orbital, so barriers beyond that change are less sure."]}, "run_times": ["HSE06 relaxation and search for lower electronic states in our DFT code, 3 runs (216 atoms): 28 to 40 s each on one H100.", "HSE06 in our DFT code: both charges' relaxations, the points of both curves, and the searches for lower electronic states (216 atoms): 349 s on one H100.", "HSE06 relaxation of the perfect supercell, and band edges in the primitive cell, in our DFT code (216 atoms): 23 s on one H200.", "HSE06 electron–phonon couplings with the band edges in our DFT code (216 atoms): 163 s on one H100.", "DD-r²SCAN in our DFT code: both charges' relaxations, the points of both curves, and the searches for lower electronic states (216 atoms): 693 s on one H100.", "DD-r²SCAN relaxation of the perfect supercell, and band edges in the primitive cell, in our DFT code (216 atoms): 20 s on one H200.", "HISS in our DFT code: both charges' relaxations, the points of both curves, and the searches for lower electronic states (216 atoms): 304 s on one H100.", "HISS relaxation of the perfect supercell, and band edges in the primitive cell, in our DFT code (216 atoms): 29 s on one H100.", "r²SCAN in our DFT code: both charges' relaxations, the points of both curves, and the searches for lower electronic states (216 atoms): 3,733 s on 32 vCPUs (AMD EPYC 9755).", "r²SCAN relaxation of the perfect supercell, and band edges in the primitive cell, in our DFT code (216 atoms): 44 s on 32 vCPUs (AMD EPYC)."]}